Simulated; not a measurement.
{"formula": "RbTmO2", "space_group": "R-3m", "property": "point defect", "of": {"defect": "Zr on Tm's site"}, "method": {"name": "HSE06 supercell at one k-point, with the atoms held where r²SCAN left them after a search in PBEsol, and corrected for its size", "program": "VASP 6.6.1, with our DFT code for the band gap and the permittivities, and pydefect 0.10.1 for the correction"}, "notes": ["Charges from +1 to −1 were calculated, in a supercell of 48 atoms whose images lie 9.6 Å apart. There, at one mean-value k-point, away from Γ, VASP relaxed ten defect structures with PBEsol, and then, with r²SCAN, the best at each charge that the defect held. A relaxation stops, often at its first step in the second functional, once it is predicted to gain under 4 meV more in the first or 8 meV in the second, and that gain is counted. One that runs out of steps may have up to 50 meV left. The size correction (after Kumagai and Oba) uses a static permittivity of 9.8 to 15.9 by axis.", "Only the nearest neighbours are listed, so longer bonds may be left out.", "The remaining notes are on the crystal's structure and ground state.", "Tm is calculated as trivalent, with its 4f electrons held in the core, so their moment and levels are left out. Its PAW file is pslibrary's, regenerated with an added f projector that was set by agreement with VASP.", "Tm's empty 4f level may really lie below the conduction band, and narrow the gap.", "The gap in r²SCAN is usually too narrow, unless a real 4f level lies inside it."], "caution": "Some of these results are doubtful; see the notes after them.", "values": {"host_band_gap_eV": 5.16, "stable_charges": [1, 0], "further_charges_may_be_stable": true, "transition_levels": [{"charges": "+1/0", "above_valence_band_eV": null, "below_conduction_band_eV": null}]}, "structure": {"cell": {"a": 3.413, "c": 19.455}, "sites": [["Rb", "3a", 0, 0, 0], ["Tm", "3b", 0, 0, 0.5], ["O", "6c", 0, 0, 0.2244]], "relaxed_in": "r²SCAN", "starting_structure": "a measured one from the Crystallography Open Database"}, "ground_state": {"method": "r²SCAN", "program": "our DFT code", "energy_above_hull_meV_per_atom": 0, "magnetic_order_without_4f_moments": "none"}, "notes_on_the_results": {"notes": ["VASP then ran HSE06 on three of the defect's structures and on the perfect cell, with the atoms held. Those are the states that were stable in r²SCAN or might become so, with any other spin that lay lowest in PBEsol but that neither of the two could hold, and the hybrid hasn't tested any other charge. The valence-band top is the perfect cell's highest level, moved by r²SCAN's step from its k-point to the true top, and the gap of 5.2 eV is HSE06's by our DFT code. The 4f electrons of Tm are held in the core, so any band edge, level or trapping that they would bring is left out.", "As the Fermi level rises through the gap, the defect's charge goes from +1 to 0. (+1/0) isn't settled: at a charge of 0, the study in r²SCAN, with self-interaction taken out, traps its electron, and the hybrid binds it less than that study does, and by under 0.6 eV if at all, on a structure from that study. It isn't known whether the defect can turn negative.", "Counting from the valence-band top, the study from r²SCAN's energies, in the same gap, has (+1/0) at 4.51 eV. That study's energy at a charge of 0 isn't plain r²SCAN's, whose self-interaction tends to spread a carrier. The trapped electron's energy is taken from its orbital, as calculated in the same structure without that carrier.", "At a charge of +1, it has 6 O at 2.15 Å, where Tm had 6 O at 2.27 Å.", "With self-interaction taken out, the study in r²SCAN traps an electron 0.64 eV from the conduction-band bottom, at a charge of 0. Methods can differ by half an eV or more on such a carrier, even on one structure.", "Where Zr has a partly filled d or f shell, its levels are less sure, since its structures and spins come from semilocal functionals, and a hybrid too can misplace such a shell. At a charge of −1 the extra electrons spread widely from each of the search's usual starting structures that settled in PBEsol, whose conduction band lies too low. So four distorted starting structures were relaxed again at a k-point where that band lies 0.32 eV higher. None gave a settled structure with those electrons localised in the gap. A DX centre isn't ruled out.", "These further numbers aren't settled. A state at a charge of 0 isn't counted, since a carrier is bound less than in r²SCAN with its self-interaction taken out. If it is counted, then by HSE06's own states, at +1 and 0, (+1/0) lies 0.16 eV below the conduction-band bottom.", "No starting structure put a second electron into the first one's distortion, so a state with two may lie lower than any here, which would deepen its level or add one.", "HSE06 often makes so wide a gap too narrow, by a few tenths of an eV or, in the widest, by over 2 eV, so levels may lie further from one edge or both than is given, and one just inside the true gap may be missed.", "Another form of this crystal is 2 meV per atom lower, so this one may be unstable to a distortion that this supercell can't hold."], "on_the_method": {"known_error": "Twenty donors' levels were 0.13 eV from measured ones on average, but the eight deeper than 0.1 eV were 0.3 off and the worst 1.2."}}, "run_times": {"this_property": ["Our DFT code, r²SCAN single point (4 atoms, 196 k-points): 5 s on 4 vCPUs (Intel Xeon).", "Our DFT code, HSE06 single point with band energies (4 atoms, 100 k-points, bands at 1 k-point): 30 s on 16 vCPUs (Intel Xeon).", "Our DFT code, r²SCAN single point with band energies (4 atoms, 432 k-points, bands at 4 k-points): 6 s on 4 vCPUs (Intel Xeon).", "Our DFT code, r²SCAN DFPT Γ-point phonons, permittivity and Born charges with their ground state (4 atoms, 196 k-points, 256-point k-mesh for the field's response in a reduced basis, 672-point k-mesh for the sum of the electric susceptibility): 2.7 min on 4 vCPUs (Intel Xeon).", "pydefect, finite-size charge corrections, 15 runs: 2 to 4 s each on 4 vCPUs, summing to 37 s.", "Its runs, timed or not, include those on the perfect crystal, and the semilocal search for the defect's structures."]}}